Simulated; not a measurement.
{"formula": "Ir3Ga", "space_group": "Imm2", "property": "Bader charges", "method": {"name": "r²SCAN, with Bader's analysis of the density", "program": "our DFT code", "known_error": "In our tests on over 100 crystals, our DFT code's and VASP's mean charges of an element differed by 0.01 e in the median, and by about 0.3 e at most, in perchlorates, where our DFT code's match a calculation with all the electrons."}, "notes": ["A Bader charge is not an oxidation state: in a salt it's usually smaller, and in an alloy it also counts how the atoms share the space.", "Our own script averages the atoms' charges, and gives any maximum of the density on a bond between two like atoms of a non-metal or metalloid to those atoms.", "Electrons between the atoms, as in an electride, count as an atom's unless the density has a maximum there.", "The values leave out spin–orbit coupling."], "values": {"mean_charges_e": {"Ir": -0.29, "Ga": 0.87}, "mean_basin_volumes_Å3": {"Ir": 15.6, "Ga": 9.9}}, "structure": {"cell": {"a": 2.748, "b": 8.701, "c": 4.74}, "sites": [["Ir", "2a", 0, 0, 0], ["Ir", "4d", 0, 0.2466, 0.3381], ["Ga", "2b", 0, 0.5, 0.0022]], "relaxed_in": "r²SCAN", "starting_structure": "a calculated one from the Alexandria database"}, "ground_state": {"method": "r²SCAN", "program": "our DFT code", "energy_above_hull_meV_per_atom": 71, "magnetic_order": "none"}, "notes_on_the_results": {"notes": ["The remaining notes are on the crystal's structure and ground state.", "Started from a learned potential's guess instead, DFT relaxes the crystal into another form, with space group Imm2 and 14.31 Å³ per atom, which is 4 meV per atom lower."]}, "run_times": {"this_property": ["Our DFT code, r²SCAN single point with Bader charges (4 atoms, 3,888 k-points): 70 s on 4 vCPUs (Intel Xeon)."]}}